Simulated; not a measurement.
{"formula": "Ag2HfTe3", "space_group": "C2/m", "property": "spin–orbit splittings at the band edges", "method": {"name": "r²SCAN with spin–orbit coupling", "program": "dft", "known_error": "In our tests on 11 semiconductors with no atom heavier than tellurium, r²SCAN's split-off energies were typically 5% under the measured ones (in Carrier and Wei, arXiv:cond-mat/0403409), while its gaps are usually too narrow, and its spin splittings have had only one test against measurement (Sakano et al., arXiv:1205.3005)."}, "notes": ["The bands, and so the gap, were made self-consistent with spin–orbit coupling, with no atom moved.", "The crystal has an inversion, which with time reversal keeps every level twofold, so no band's spins are split.", "Coordinates of k are in the reciprocal axes of the conventional cell.", "The remaining notes are on the crystal's structure and ground state.", "r²SCAN+rVV10 puts Cu's and Ag's filled d levels too high, so such a compound's gap is typically 0.6 to 1.1 eV too narrow, and can close.", "With spin–orbit coupling a gap in r²SCAN+rVV10 is usually too narrow, so it needn't be nearer the real one than the gap without."], "values": {"r²SCAN_gap_without_the_coupling_eV": 0.73, "r²SCAN_gap_with_the_coupling_eV": 0.61, "valence_top_at": "Γ", "conduction_bottom_at": "zone-boundary point k = (0, 0, 0.5)", "valence_spin_splitting_meV": 0, "valence_spin_splitting_coefficient_α_eV_Å": 0, "conduction_spin_splitting_meV": 0, "conduction_spin_splitting_coefficient_α_eV_Å": 0}, "structure": {"cell": {"a": 20.942, "b": 4.199, "c": 7.515, "beta": 92.65}, "sites": [["Ag", "4i", 0.0392, 0, 0.1588], ["Ag", "4i", 0.2924, 0, 0.5482], ["Hf", "4i", 0.353, 0, 0.9353], ["Te", "4i", 0.0976, 0, 0.8335], ["Te", "4i", 0.2426, 0, 0.1958], ["Te", "4i", 0.4217, 0, 0.627]], "relaxed_in": "r²SCAN+rVV10", "starting_structure": "a calculated one, made by putting other elements into a structure from the Materials Project or the Crystallography Open Database and relaxing it with the learned potential PET-OMat"}, "ground_state": {"method": "r²SCAN+rVV10", "program": "dft", "energy_above_hull_meV_per_atom": 23, "magnetic_order": "none"}, "notes_on_the_results": {"notes": ["Without the coupling, neither edge is a threefold level that lies clear of the other bands, so no split-off energy is given."]}, "run_times": {"this_property": ["r²SCAN single point, 2 runs (12 atoms): 12 s (36 k-points) and 31 s (135 k-points) on 4 vCPUs (AMD EPYC).", "r²SCAN single point with band energies, 2 runs (12 atoms, 80 k-points): 9 s (bands at 40 k-points) and 19 s (bands at 134 k-points) on 16 vCPUs (AMD EPYC).", "r²SCAN+SOC single point with band energies (12 atoms, 60 k-points, with a search for the band edges over many further k-points): 27 s on 16 vCPUs (AMD EPYC).", "Together these used 18 vCPU-minutes."]}}